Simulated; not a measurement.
{"formula": "SrMnO4", "space_group": "P2_1/c", "property": "magnetic ground state among collinear orders", "method": {"name": "r²SCAN+U (U = 1.7 eV on Mn)", "program": "dft", "known_error": "On oxides and halides with a U in our tests, it told rightly whether a magnet has a net moment or is an antiferromagnet in 158 of 184, missed measured ordered moments by 0.3 μB on average, and gave an order to 10 of 11 that really have none. Its competing phases and elements may have used one too. Put on one zero, their energies agreed within 0.13 meV per atom in nine of ten, but about one magnetic run in fifty ended in another state."}, "notes": ["The moments are spins alone, and a site's is that within a sphere whose radius is about 0.4 of its atom's shortest bond.", "In our tests on oxides, the gap in r²SCAN with a U missed measured ones by 0.5 eV on average, and was about as often too wide as too narrow."], "caution": "Some of these results are doubtful; see the notes after them.", "values": {"magnetic_order": "ferromagnetic", "kind_of_order_is_decided_in_this_method": false, "net_moment_μB_per_formula_unit": 1.0, "magnetisation_T": 0.14, "site_moments_μB": {"Mn": 0.85}, "list_of_orders": [{"order": "parallel spins", "energy_meV_per_magnetic_atom": 0}, {"order": "spins opposed in none of the Mn–Mn pairs at 4.24 Å, none at 4.27 Å, all at 4.46 Å and all at 4.86 Å", "energy_meV_per_magnetic_atom": 0.8}, {"order": "spins opposed in all of the Mn–Mn pairs at 4.24 Å, none at 4.27 Å, all at 4.46 Å and all at 4.86 Å", "energy_meV_per_magnetic_atom": 2.1}, {"order": "spins opposed in all of the Mn–Mn pairs at 4.24 Å, none at 4.27 Å, none at 4.46 Å and none at 4.86 Å", "energy_meV_per_magnetic_atom": 2.6}]}, "structure": {"cell": {"a": 6.722, "b": 7.374, "c": 8.569, "beta": 126.45}, "sites": [["Sr", "4e", 0.1721, 0.1577, 0.2729], ["Mn", "4e", 0.3101, 0.6651, 0.1975], ["O", "4e", 0.1143, 0.664, 0.6195], ["O", "4e", 0.2042, -0.0041, 0.7618], ["O", "4e", 0.3268, 0.6038, 0.0225], ["O", "4e", 0.4085, 0.2187, 0.1215]], "relaxed_in": "r²SCAN+U (U = 1.7 eV on Mn)", "starting_structure": "a guess, made by putting other elements into another crystal's structure, and relaxing or resizing it with learned potentials"}, "ground_state": {"method": "r²SCAN+U", "program": "dft", "energy_above_hull_meV_per_atom": 110}, "notes_on_the_results": {"notes": ["By their coarse meshes of k-points, the list's energies can be several meV off.", "The magnetic order is undecided, since the lowest states are too close to rank with confidence. One of them has opposed spins and no net moment, and the values are for another.", "This is the lowest state found from 20 collinear starts. The list's distances and energies, per Mn, are from rougher runs with fewer k-points, on the structure relaxed from parallel spins. With the full k-points, and relaxed only where that promised a gain, the best other state lies 0.8 meV per Mn higher. The gap depends on the order: in r²SCAN+U and on the same k-points, another state, with opposed spins and no net moment, has a gap that is 0.25 eV wider. The list leaves out further states, from +3.0 up.", "The electrons with a U may settle in several states, and this is the lowest that a search found in this cell."]}}